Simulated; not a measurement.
{"formula": "Li2SrPuCl8", "space_group": "P2/m", "property": "magnetic ground state among collinear orders", "method": {"name": "r²SCAN+rVV10", "program": "dft", "known_error": "On compounds of Ce, Yb and the actinides in our tests, it told rightly whether a magnet has a net moment or is an antiferromagnet in 29 of 41, and gave moments to 30 of 43 that have no magnetic order."}, "notes": ["The moments are spins alone, and a site's is that within a sphere whose radius is about 0.4 of its atom's shortest bond.", "A label such as Cl2 counts that element's sites, in the structure's order.", "The values with spin–orbit coupling rest on a further run, with no atom moved and the spins started along c. All the others leave it out. A small change in an actinide's spin doesn't show that the coupling matters little.", "A partly filled 5f shell has several states in r²SCAN, and a calculation can end in one that is up to 0.1 eV per atom above the lowest, with another gap and another ranking of the magnetic orders.", "The moments on plutonium are the spins alone, without the orbital moment, which opposes the spin and is usually as large or larger. The real moments on plutonium, and their order, may be quite different, or they may vanish.", "r²SCAN puts the filled 5f levels of plutonium too high and the empty ones too low, so the real gap may be much wider than r²SCAN's, as it was by 1.5 to 2 eV in our tests of three dioxides.", "With spin–orbit coupling a gap in r²SCAN+rVV10 is usually too narrow, so it needn't be nearer the real one than the gap without."], "caution": "Some of these results are doubtful; see the notes after them.", "values": {"magnetic_order": "ferromagnetic", "kind_of_order_is_decided_in_this_method": false, "net_moment_μB_per_formula_unit": 4.0, "magnetisation_T": 0.15, "site_moments_μB": {"Pu": 3.87, "Cl2": -0.05}, "with_spin_orbit": {"sizes_of_spin_moments_μB": {"Pu": 3.68}, "net_spin_moment_μB_per_formula_unit": 3.86}, "without_it_on_the_same_k_points": {"sizes_of_spin_moments_μB": {"Pu": 3.87}, "net_spin_moment_μB_per_formula_unit": 4.0}, "list_of_orders": [{"order": "parallel spins", "energy_meV_per_magnetic_atom": 0}, {"order": "spins opposed in none of the Pu–Pu pairs at 6.03 Å, none at 6.11 Å and all at 8.60 Å", "energy_meV_per_magnetic_atom": 0.0}, {"order": "spins opposed in all of the Pu–Pu pairs at 6.03 Å, none at 6.11 Å and all at 8.60 Å", "energy_meV_per_magnetic_atom": 0.4}, {"order": "spins opposed in all of the Pu–Pu pairs at 6.03 Å, none at 6.11 Å and none at 8.60 Å", "energy_meV_per_magnetic_atom": 0.4}]}, "structure": {"cell": {"a": 6.028, "b": 8.603, "c": 6.11, "beta": 94.04}, "sites": [["Li", "2i", 0, 0.1963, 0], ["Sr", "1g", 0.5, 0, 0.5], ["Pu", "1h", 0.5, 0.5, 0.5], ["Cl", "2m", 0.2116, 0, 0.84], ["Cl", "2n", 0.2422, 0.5, 0.8124], ["Cl", "4o", 0.2604, 0.2709, 0.3177]], "relaxed_in": "r²SCAN+rVV10", "starting_structure": "a calculated one from the Alexandria database"}, "ground_state": {"method": "r²SCAN+rVV10", "program": "dft", "energy_above_hull_meV_per_atom": 72}, "notes_on_the_results": {"notes": ["By their coarse meshes of k-points, the list's energies can be several meV off.", "The lowest orders that were compared lie within 1 meV per magnetic atom of each other, so in this method the crystal would order only below about 10 K, if at all, unless other pairs of spins couple more strongly.", "The magnetic order is undecided, since the lowest states are too close to rank with confidence. One of them has opposed spins and no net moment, and the values are for another.", "This is the lowest state found from eight collinear starts. The list's distances and energies, per Pu, are from rougher runs with fewer k-points, on the structure relaxed from parallel spins. With the full k-points, and relaxed only where that promised a gain, the best other state lies within 0.1 meV per Pu of it. In the rougher runs, an opposed order at +0.5 meV per Pu has a gap in r²SCAN+rVV10 that is 0.14 eV wider than parallel spins'. The list leaves out further states, from +0.5 up.", "A run with spin–orbit coupling can settle in several states, so it was started both afresh and from the saved density of a run without the coupling. The start from the density gives the values with the coupling, since it ended 14 meV per Pu atom below the fresh start, which had a gap of 1.24 eV. These starts can't rule out a still lower state. Each run that read the density was on the DFT code, and its time includes a repeat of the run that saved it."]}}